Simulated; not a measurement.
{"formula": "Ba2Rh5As4", "space_group": "Fmmm", "property": "orbital make-up of the electronic states", "method": {"name": "r²SCAN, with Löwdin's projections of the states", "program": "our DFT code", "known_error": "In our tests on 61 crystals, our DFT code and VASP agreed within 0.05 eV on a centre and 1 point on a share nine times in ten, but another choice of orbitals often changes a share by 10 to 60% of itself, and typically moves a centre by 0.1 eV, or by 0.3 for an early metal's d and 0.7 for a metal's p."}, "notes": ["Our DFT code projects the states on free atoms' orbitals, made orthogonal by Löwdin's method, and our own script averages over energy, so counts and shares are approximate.", "A shell's centre is the mean energy of the middle 80% of its filled states, over all its element's atoms, and its marks are the means around their 10% and 90% points. Its count includes its share of the bonds, so a formally empty shell has one too.", "Energies are from the Fermi level, and states are counted down to −12 eV, or −17 for Ba 5p, As 4s and As 4p. A shell may have gaps between its marks, so its centre is a mean and needn't be a level. Weight in a distant band can pull a mark far out, and the centre too.", "Densities of states are of both spins, and are converged to about 5%, except beside narrow peaks and in dips. Those at the Fermi level are averaged over about 0.1 eV, so beside a steep edge they take in its tail.", "The rest of the states lies in shells that aren't named, such as most elements' outer s, or in no orbital, as between the atoms. Most metals' empty p shells aren't projected on, so their neighbours' counts and shares take in part of that weight.", "The empty d shell of Ba is projected on for the shares, and not for the counts.", "The d shell of Ba is wide enough to take in part of the neighbours' states, so its weight at the Fermi level can be too high.", "These states are calculated without spin–orbit coupling, which would split Ba 5p."], "values": {"filled_shells": {"Ba 5p": {"electrons_per_atom": 6.0, "centre_eV": -13.65, "lower_mark_eV": -14.0, "upper_mark_eV": -12.4}, "Rh 4d": {"electrons_per_atom": 8.4, "centre_eV": -2.77, "lower_mark_eV": -5.1, "upper_mark_eV": -1.2}, "As 4s": {"electrons_per_atom": 1.6, "centre_eV": -11.98, "lower_mark_eV": -13.3, "upper_mark_eV": -7.5}, "As 4p": {"electrons_per_atom": 3.6, "centre_eV": -4.31, "lower_mark_eV": -6.2, "upper_mark_eV": -1.0}}, "states_at_the_fermi_level_per_eV_per_atom": 0.51, "mean_states_per_eV_per_atom_in_ranges_from_the_fermi_level": {"−1.5 to 0 eV": 0.54, "−0.3 to 0 eV": 0.44, "0 to 0.3 eV": 0.71, "0 to 1.5 eV": 0.53}, "shares_at_the_fermi_level_percent": {"Rh 4d": 55, "As 4p": 28, "Ba 5d": 9, "As 4s": 2, "the rest": 6}, "states_at_the_fermi_level_per_eV_per_atom_of_its_element": {"Ba 5d": 0.26, "Rh 4d": 0.61, "As 4s": 0.027, "As 4p": 0.39}}, "structure": {"cell": {"a": 5.747, "b": 10.743, "c": 14.341}, "sites": [["Ba", "8i", 0, 0, 0.3632], ["Rh", "4a", 0, 0, 0], ["Rh", "8e", 0.25, 0.25, 0], ["Rh", "8f", 0.25, 0.25, 0.25], ["As", "16m", 0, 0.1639, 0.1252]], "relaxed_in": "r²SCAN", "starting_structure": "a calculated one from the Alexandria database"}, "ground_state": {"method": "r²SCAN", "program": "our DFT code", "energy_above_hull_meV_per_atom": 99, "magnetic_order": "none"}, "notes_on_the_results": {"notes": ["Within 1.5 eV of the Fermi level the density of states, per eV and atom and averaged over about 0.1 eV, is highest (1.21) at the lower end of that range. Within 1.5 eV of the Fermi level it is lowest (0.29) at +1.15 eV."]}, "run_times": {"this_property": ["Our DFT code, r²SCAN single point with density of states, 2 runs (11 atoms, 8×8×8 k-mesh, 14×14×14 k-mesh for the density of states): 79 s to 1.7 min each on 16 vCPUs (Intel Xeon).", "Of these, the runs added for the analysis of the shells (methods run: r²SCAN) used 21 vCPU-minutes.", "Of these, the runs added for the analysis of the Fermi level (methods run: r²SCAN) used 27 vCPU-minutes.", "A calculation may also rest on runs that weren't added for it."]}}